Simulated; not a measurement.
{"formula": "Ba4Au2Zn", "space_group": "Cm", "property": "electric field gradients and quadrupole couplings", "method": {"name": "r²SCAN", "program": "dft", "known_error": "These runs use the DFT code's usual PAW data, as the ground state did."}, "notes": ["The gradients are for atoms at rest. Vzz is the tensor's principal value of largest size. A coupling is the size of eQVzz/h, for the isotope's tabulated quadrupole moment Q (Stone, IAEA, INDC(NDS)-0833, 2021). A site's number counts its element's sites in the structure's order.", "Spin–orbit coupling is left out, which can move the gradients at and beside Au. In our tests it moved some heavy elements' by next to nothing, and Bi's in Bi₂Se₃ by over half.", "The gradients are those of the magnetic state, whose order, uneven filling of the orbitals or slight distortion can give a site a gradient or an asymmetry that the structure's symmetry forbids. Where it makes a site's atoms differ, the largest is given. An NQR line leaves out the hyperfine field of that order, which would split it."], "caution": "Some of these results are doubtful; see the notes after them.", "values": {"sites": {"Ba1": {"Vzz_1e21_V_per_m2": 1.76, "asymmetry": 0.63, "isotope": "137Ba", "quadrupole_coupling_size_MHz": 10.0, "highest_NQR_line_MHz": 5.35}, "Ba2": {"Vzz_1e21_V_per_m2": -2.7, "asymmetry": 0.54, "isotope": "137Ba", "quadrupole_coupling_size_MHz": 15.4, "highest_NQR_line_MHz": 8.07}, "Ba3": {"Vzz_1e21_V_per_m2": -2.34, "asymmetry": 0.07, "isotope": "137Ba", "quadrupole_coupling_size_MHz": 13.3, "highest_NQR_line_MHz": 6.68}, "Ba4": {"Vzz_1e21_V_per_m2": -2.57, "asymmetry": 0.31, "isotope": "137Ba", "quadrupole_coupling_size_MHz": 14.7, "highest_NQR_line_MHz": 7.46}, "Ba5": {"Vzz_1e21_V_per_m2": 4.37, "asymmetry": 0.47, "isotope": "137Ba", "quadrupole_coupling_size_MHz": 25.0, "highest_NQR_line_MHz": 12.9}, "Ba6": {"Vzz_1e21_V_per_m2": 9.47, "asymmetry": 0.41, "isotope": "137Ba", "quadrupole_coupling_size_MHz": 54.0, "highest_NQR_line_MHz": 27.8}, "Au1": {"Vzz_1e21_V_per_m2": -7.98, "asymmetry": 0.93, "Vzz_axis": "along b", "isotope": "197Au", "quadrupole_coupling_size_MHz": 106, "highest_NQR_line_MHz": 59.9}, "Au2": {"Vzz_1e21_V_per_m2": 6.15, "asymmetry": 0.68, "Vzz_axis": "along b", "isotope": "197Au", "quadrupole_coupling_size_MHz": 81.4, "highest_NQR_line_MHz": 43.7}, "Au3": {"Vzz_1e21_V_per_m2": -23.6, "asymmetry": 0.16, "Vzz_axis": "at 12° to its shortest bond (to Zn)", "isotope": "197Au", "quadrupole_coupling_size_MHz": 312, "highest_NQR_line_MHz": 157}, "Zn1": {"Vzz_1e21_V_per_m2": -0.58, "asymmetry": 0.64, "isotope": "67Zn", "quadrupole_coupling_size_MHz": 1.71, "highest_NQR_line_MHz": 0.481}, "Zn2": {"Vzz_1e21_V_per_m2": 3.49, "asymmetry": 0.98, "isotope": "67Zn", "quadrupole_coupling_size_MHz": 10.3, "highest_NQR_line_MHz": 2.73}}}, "structure": {"cell": {"a": 12.884, "b": 10.273, "c": 8.804, "beta": 109.56}, "sites": [["Ba", "2a", 0, 0, 0], ["Ba", "2a", 0.004, 0, 0.506], ["Ba", "2a", 0.4948, 0, 0.9882], ["Ba", "2a", 0.5009, 0, 0.5117], ["Ba", "4b", 0.2295, 0.2428, 0.8649], ["Ba", "4b", 0.2407, 0.2446, 0.3706], ["Au", "2a", 0.2822, 0, 0.6392], ["Au", "2a", 0.2829, 0, 0.1437], ["Au", "4b", 0.4417, 0.2639, 0.7222], ["Zn", "2a", 0.783, 0, 0.1451], ["Zn", "2a", 0.797, 0, 0.6487]], "relaxed_in": "r²SCAN", "starting_structure": "a calculated one from the Alexandria database"}, "ground_state": {"method": "r²SCAN", "program": "dft", "energy_above_hull_meV_per_atom": 34, "magnetic_order": "ferromagnetic", "kind_of_order_is_decided_in_this_method": false}, "notes_on_the_results": {"notes": ["The gradient at Au1, Au2 and Au3 is less sure than the known error says. Those of linear gold(I) were 11 to 38% too small, and those of square-planar gold(III) up to 1.9 mm/s off, most of all where the measured one is near zero.", "At Ba1, Ba2, Ba3, Ba4, Ba5, Ba6, Zn1 and Zn2, a coarser mesh of k-points may change the gradient by up to a quarter, or by 0.04 × 10²¹ V/m² where it is small.", "Where the asymmetry is near 1, Vzz's sign and axis say little.", "The remaining notes are on the crystal's structure and ground state.", "The magnetic order is undecided, since no order with opposed spins was tried. DFT often gives a metal weak moments that the real one lacks, so this one's may not be real."]}, "run_times": {"this_property": ["r²SCAN single point with electric field gradients (14 atoms, 384 k-points, spin-polarised): 9.0 min on 16 vCPUs (Intel Xeon).", "r²SCAN single point with electric field gradients on a coarser k-mesh as a check (14 atoms, 180 k-points, spin-polarised): 6.7 min on 16 vCPUs (Intel Xeon).", "Together these used 4.2 vCPU-hours."]}}